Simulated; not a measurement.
{"formula": "LaYGe2", "space_group": "Pmc2_1", "property": "orbital make-up of the electronic states", "method": {"name": "r²SCAN, with Löwdin's projections of the states", "program": "our DFT code", "known_error": "In our tests on 61 crystals, our DFT code and VASP agreed within 0.05 eV on a centre and 1 point on a share nine times in ten, but another choice of orbitals often changes a share by 10 to 60% of itself, and typically moves a centre by 0.1 eV, or by 0.3 for an early metal's d and 0.7 for a metal's p."}, "notes": ["Our DFT code projects the states on free atoms' orbitals, made orthogonal by Löwdin's method, and our own script averages over energy, so counts and shares are approximate.", "A shell's centre is the mean energy of the middle 80% of its filled states, over all its element's atoms, and its marks are the means around their 10% and 90% points. Its count includes its share of the bonds, so a formally empty shell has one too.", "Energies are from the Fermi level, and states are counted down to −12 eV, or −17 for La 5d, Y 4d, Ge 4s and Ge 4p. A shell may have gaps between its marks, so its centre is a mean and needn't be a level. Weight in a distant band can pull a mark far out, and the centre too.", "Densities of states are of both spins, and are converged to about 5%, except beside narrow peaks and in dips. Those at the Fermi level are averaged over about 0.1 eV, so beside a steep edge they take in its tail.", "The rest of the states lies in shells that aren't named, such as most elements' outer s, or in no orbital, as between the atoms. Most metals' empty p shells aren't projected on, so their neighbours' counts and shares take in part of that weight.", "The d shells of La and Y are wide enough to take in part of the neighbours' states, so their weight in the filled states and at the Fermi level can be too high.", "The f shell of La is empty in the free atom, so its count is mixed in from other states, and its weight in the filled states and at the Fermi level depends much on the projection."], "caution": "The crystal's structure or ground state is in some doubt; see the notes after the results.", "structure": {"cell": {"a": 4.051, "b": 5.976, "c": 8.255}, "sites": [["La", "2a", 0, 0.132, 0], ["Y", "2b", 0.5, 0.37, 0.3612], ["Ge", "2a", 0, 0.3934, 0.6402], ["Ge", "2b", 0.5, 0.1223, 0.7173]], "relaxed_in": "r²SCAN", "starting_structure": "a calculated one from the Alexandria database"}, "values": {"filled_shells": {"La 5d": {"electrons_per_atom": 2.3, "centre_eV": -2.08, "lower_mark_eV": -7.1, "upper_mark_eV": -0.3}, "La 4f": {"electrons_per_atom": 0.1, "centre_eV": -1.71, "lower_mark_eV": -5.3, "upper_mark_eV": -0.2}, "Y 4d": {"electrons_per_atom": 2.0, "centre_eV": -1.87, "lower_mark_eV": -6.9, "upper_mark_eV": -0.3}, "Ge 4s": {"electrons_per_atom": 1.3, "centre_eV": -8.52, "lower_mark_eV": -10.4, "upper_mark_eV": -5.7}, "Ge 4p": {"electrons_per_atom": 2.8, "centre_eV": -2.59, "lower_mark_eV": -5.8, "upper_mark_eV": -1.1}}, "states_at_the_fermi_level_per_eV_per_atom": 0.54, "mean_states_per_eV_per_atom_in_ranges_from_the_fermi_level": {"−1.5 to 0 eV": 0.49, "−0.3 to 0 eV": 0.53, "0 to 0.3 eV": 0.57, "0 to 1.5 eV": 0.55}, "shares_at_the_fermi_level_percent": {"Y 4d": 36, "La 5d": 34, "Ge 4p": 18, "La 4f": 3, "Ge 4s": 2, "the rest": 6}, "states_at_the_fermi_level_per_eV_per_atom_of_its_element": {"La 5d": 0.73, "La 4f": 0.074, "Y 4d": 0.77, "Ge 4s": 0.024, "Ge 4p": 0.2}}, "ground_state": {"method": "r²SCAN", "program": "our DFT code", "energy_above_hull_meV_per_atom": 51, "magnetic_order": "ferromagnetic", "kind_of_order_is_decided_in_this_method": false}, "notes_on_the_results": {"notes": ["Within 1.5 eV of the Fermi level the density of states, per eV and atom and averaged over about 0.1 eV, is highest (0.80) at −0.55 eV. Within 1.5 eV of the Fermi level it is lowest (0.27) at −1.00 eV.", "The remaining notes are on the crystal's structure and ground state.", "The magnetic order is undecided, since the lowest states are too close to rank with confidence. DFT often gives a metal weak moments that the real one lacks, so this one's may not be real."]}, "run_times": {"this_property": ["Our DFT code, r²SCAN single point with density of states (8 atoms, 270 k-points, 1,408-point k-mesh for the density of states, spin-polarised): 1.8 min on 16 vCPUs (Intel Xeon)."]}}